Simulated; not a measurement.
{"series": "Core levels after adsorption of HfBr4 on amorphous SiO₂", "what_changes": "how the surface is ended", "about": "These values are gathered from the members' own records, and the series may have further members that aren't given here. A pair of members is compared in the methods that have both. The methods disagree on it if two put it in opposite orders, each by more than any stated margin, and it's otherwise too close to tell if one is within that margin. Signs are counted likewise. A percentage is null where the mean size is within the margin. Agreement between methods doesn't show that they're right.", "quantities": [{"quantity": "Hf 4f7/2 binding energy from the clean face's vacuum level, in eV", "methods_and_checks": ["Plane-wave PAW DFT in VASP 6.6.1, as the difference of total energies with and without a core hole, corrected on a surface for the hole's periodic images. Each functional takes the same structure, which r²SCAN+rVV10 in our DFT code relaxed, mostly from a learned potential's proposal. Each element's binding energies are tied to one measured line, so the functionals' agreement on their size shows little, and it's their changes between members that test them. The runs have a frozen core, and on our test molecules r²SCAN's 2p shifts of Al, Si, P and S were on average 6 to 7% larger than all-electron PySCF's, by up to 0.6 eV, and some metals' were off by as large a share or more. A small shift whose initial- and final-state parts nearly cancel can be off by a larger one. A member with unlike atoms of an element gives the sort that its note names. Unless the quantity names an element, that atom can be of another element from one member to the next, as the one that binds comes first. Outside metals each face has its own zero, its vacuum level, so a change of binding energy between faces includes that of their potentials, and spectra wouldn't show it as it stands. Members can differ in their site and coverage, and their own records have the known errors."], "members": [{"member": "amorphous SiO₂ with 4.1 Si–CH₃ per nm²", "note": "4f7/2 of Hf in HfBr4, bonded to 4 Br, and to 2 O of the surface; its sort is unchecked against measurements", "r²SCAN": 22.06, "HSE06": 22.07, "PBEsol": 21.62}, {"member": "amorphous SiO₂ with 4.1 OH per nm²", "note": "4f7/2 of Hf in HfBr4, bonded to 4 Br, and to 2 O of the surface; its sort is unchecked against measurements", "r²SCAN": 22.9, "HSE06": 22.92, "PBEsol": 22.44}, {"member": "amorphous SiO₂ with 2.1 OSiMe₃ and 2.1 OH per nm²", "note": "4f7/2 of Hf in HfBr4, bonded to 4 Br, and to 2 O of the surface; its sort is unchecked against measurements", "r²SCAN": 21.99, "HSE06": 22.0, "PBEsol": 21.53}, {"member": "dried amorphous SiO₂, with strained, exposed Si and 1.4 free OH per nm²", "note": "4f7/2 of Hf in HfBr4, bonded to 4 Br, and to O of the surface; its sort is unchecked against measurements", "r²SCAN": 23.21, "HSE06": 23.22, "PBEsol": 22.78}], "agreement": {"margin": 0.1, "all methods": {"on_each_member's_sign": {"agree": 4, "disagree": 0}, "on_each_pair's_order": {"agree": 5, "disagree": 0, "too_close_to_tell": 1}}, "HSE06 against r²SCAN": {"on_each_member's_sign": {"agree": 4, "disagree": 0}, "on_each_pair's_order": {"agree": 5, "disagree": 0, "too_close_to_tell": 1}, "mean_difference": 0.0125, "mean_absolute_difference_as_percent_of_the_mean_size": 0.1, "mean_absolute_difference_in_changes_between_members_as_percent_of_their_mean_size": 0.7}, "PBEsol against r²SCAN": {"on_each_member's_sign": {"agree": 4, "disagree": 0}, "on_each_pair's_order": {"agree": 5, "disagree": 0, "too_close_to_tell": 1}, "mean_difference": -0.447, "mean_absolute_difference_as_percent_of_the_mean_size": 2.0, "mean_absolute_difference_in_changes_between_members_as_percent_of_their_mean_size": 2.4}}}, {"quantity": "shift from free HfBr4's Hf bonded to 4 Br, in eV", "methods_and_checks": ["Plane-wave PAW DFT in VASP 6.6.1, as the difference of total energies with and without a core hole, corrected on a surface for the hole's periodic images. Each functional takes the same structure, which r²SCAN+rVV10 in our DFT code relaxed, mostly from a learned potential's proposal. Each element's binding energies are tied to one measured line, so the functionals' agreement on their size shows little, and it's their changes between members that test them. The runs have a frozen core, and on our test molecules r²SCAN's 2p shifts of Al, Si, P and S were on average 6 to 7% larger than all-electron PySCF's, by up to 0.6 eV, and some metals' were off by as large a share or more. A small shift whose initial- and final-state parts nearly cancel can be off by a larger one. A member with unlike atoms of an element gives the sort that its note names. Unless the quantity names an element, that atom can be of another element from one member to the next, as the one that binds comes first. Outside metals each face has its own zero, its vacuum level, so a change of binding energy between faces includes that of their potentials, and spectra wouldn't show it as it stands. Members can differ in their site and coverage, and their own records have the known errors."], "members": [{"member": "amorphous SiO₂ with 4.1 Si–CH₃ per nm²", "note": "4f7/2 of Hf in HfBr4, bonded to 4 Br, and to 2 O of the surface; counted from free HfBr4's Hf bonded to 4 Br; its sort is unchecked against measurements", "r²SCAN": -1.82, "HSE06": -1.81, "PBEsol": -1.88}, {"member": "amorphous SiO₂ with 4.1 OH per nm²", "note": "4f7/2 of Hf in HfBr4, bonded to 4 Br, and to 2 O of the surface; counted from free HfBr4's Hf bonded to 4 Br; its sort is unchecked against measurements", "r²SCAN": -0.98, "HSE06": -0.96, "PBEsol": -1.05}, {"member": "amorphous SiO₂ with 2.1 OSiMe₃ and 2.1 OH per nm²", "note": "4f7/2 of Hf in HfBr4, bonded to 4 Br, and to 2 O of the surface; counted from free HfBr4's Hf bonded to 4 Br; its sort is unchecked against measurements", "r²SCAN": -1.89, "HSE06": -1.88, "PBEsol": -1.97}, {"member": "dried amorphous SiO₂, with strained, exposed Si and 1.4 free OH per nm²", "note": "4f7/2 of Hf in HfBr4, bonded to 4 Br, and to O of the surface; counted from free HfBr4's Hf bonded to 4 Br; its sort is unchecked against measurements", "r²SCAN": -0.67, "HSE06": -0.66, "PBEsol": -0.72}], "agreement": {"margin": 0.1, "all methods": {"on_each_member's_sign": {"agree": 4, "disagree": 0}, "on_each_pair's_order": {"agree": 5, "disagree": 0, "too_close_to_tell": 1}}, "HSE06 against r²SCAN": {"on_each_member's_sign": {"agree": 4, "disagree": 0}, "on_each_pair's_order": {"agree": 5, "disagree": 0, "too_close_to_tell": 1}, "mean_difference": 0.0125, "mean_absolute_difference_as_percent_of_the_mean_size": 0.9, "mean_absolute_difference_in_changes_between_members_as_percent_of_their_mean_size": 0.7}, "PBEsol against r²SCAN": {"on_each_member's_sign": {"agree": 4, "disagree": 0}, "on_each_pair's_order": {"agree": 5, "disagree": 0, "too_close_to_tell": 1}, "mean_difference": -0.065, "mean_absolute_difference_as_percent_of_the_mean_size": 4.9, "mean_absolute_difference_in_changes_between_members_as_percent_of_their_mean_size": 2.2}}}, {"quantity": "Br 3d5/2 binding energy from the clean face's vacuum level, in eV", "methods_and_checks": ["Plane-wave PAW DFT in VASP 6.6.1, as the difference of total energies with and without a core hole, corrected on a surface for the hole's periodic images. Each functional takes the same structure, which r²SCAN+rVV10 in our DFT code relaxed, mostly from a learned potential's proposal. Each element's binding energies are tied to one measured line, so the functionals' agreement on their size shows little, and it's their changes between members that test them. The runs have a frozen core, and on our test molecules r²SCAN's 2p shifts of Al, Si, P and S were on average 6 to 7% larger than all-electron PySCF's, by up to 0.6 eV, and some metals' were off by as large a share or more. A small shift whose initial- and final-state parts nearly cancel can be off by a larger one. A member with unlike atoms of an element gives the sort that its note names. Unless the quantity names an element, that atom can be of another element from one member to the next, as the one that binds comes first. Outside metals each face has its own zero, its vacuum level, so a change of binding energy between faces includes that of their potentials, and spectra wouldn't show it as it stands. Members can differ in their site and coverage, and their own records have the known errors."], "members": [{"member": "amorphous SiO₂ with 4.1 Si–CH₃ per nm²", "note": "3d5/2 of Br in HfBr4, bonded to Hf; its sort is unchecked against measurements", "r²SCAN": 73.43, "HSE06": 73.44, "PBEsol": 73.44}, {"member": "amorphous SiO₂ with 4.1 OH per nm²", "note": "3d5/2 of Br in HfBr4, bonded to Hf; its sort is unchecked against measurements", "r²SCAN": 74.45, "HSE06": 74.46, "PBEsol": 74.45}, {"member": "amorphous SiO₂ with 2.1 OSiMe₃ and 2.1 OH per nm²", "note": "3d5/2 of Br in HfBr4, bonded to Hf; the mean of 2 at 73.38 and 2 at 73.75 in r²SCAN; its sort is unchecked against measurements", "r²SCAN": 73.57, "HSE06": 73.58, "PBEsol": 73.57}, {"member": "dried amorphous SiO₂, with strained, exposed Si and 1.4 free OH per nm²", "note": "3d5/2 of Br in HfBr4, bonded to Hf; its sort is unchecked against measurements", "r²SCAN": 75.12, "HSE06": 75.14, "PBEsol": 75.11}], "agreement": {"margin": 0.1, "all methods": {"on_each_member's_sign": {"agree": 4, "disagree": 0}, "on_each_pair's_order": {"agree": 6, "disagree": 0}}, "HSE06 against r²SCAN": {"on_each_member's_sign": {"agree": 4, "disagree": 0}, "on_each_pair's_order": {"agree": 6, "disagree": 0}, "mean_difference": 0.0125, "mean_absolute_difference_as_percent_of_the_mean_size": 0.0, "mean_absolute_difference_in_changes_between_members_as_percent_of_their_mean_size": 0.5}, "PBEsol against r²SCAN": {"on_each_member's_sign": {"agree": 4, "disagree": 0}, "on_each_pair's_order": {"agree": 6, "disagree": 0}, "mean_difference": 0.0, "mean_absolute_difference_as_percent_of_the_mean_size": 0.0, "mean_absolute_difference_in_changes_between_members_as_percent_of_their_mean_size": 1.0}}}, {"quantity": "shift from free HfBr4's Br bonded to Hf, in eV", "methods_and_checks": ["Plane-wave PAW DFT in VASP 6.6.1, as the difference of total energies with and without a core hole, corrected on a surface for the hole's periodic images. Each functional takes the same structure, which r²SCAN+rVV10 in our DFT code relaxed, mostly from a learned potential's proposal. Each element's binding energies are tied to one measured line, so the functionals' agreement on their size shows little, and it's their changes between members that test them. The runs have a frozen core, and on our test molecules r²SCAN's 2p shifts of Al, Si, P and S were on average 6 to 7% larger than all-electron PySCF's, by up to 0.6 eV, and some metals' were off by as large a share or more. A small shift whose initial- and final-state parts nearly cancel can be off by a larger one. A member with unlike atoms of an element gives the sort that its note names. Unless the quantity names an element, that atom can be of another element from one member to the next, as the one that binds comes first. Outside metals each face has its own zero, its vacuum level, so a change of binding energy between faces includes that of their potentials, and spectra wouldn't show it as it stands. Members can differ in their site and coverage, and their own records have the known errors."], "members": [{"member": "amorphous SiO₂ with 4.1 Si–CH₃ per nm²", "note": "3d5/2 of Br in HfBr4, bonded to Hf; counted from free HfBr4's Br bonded to Hf; its sort is unchecked against measurements", "r²SCAN": -2.75, "HSE06": -2.76, "PBEsol": -2.74}, {"member": "amorphous SiO₂ with 4.1 OH per nm²", "note": "3d5/2 of Br in HfBr4, bonded to Hf; counted from free HfBr4's Br bonded to Hf; its sort is unchecked against measurements", "r²SCAN": -1.73, "HSE06": -1.74, "PBEsol": -1.73}, {"member": "amorphous SiO₂ with 2.1 OSiMe₃ and 2.1 OH per nm²", "note": "3d5/2 of Br in HfBr4, bonded to Hf; the mean of 2 at -2.79 and 2 at -2.42 in r²SCAN; counted from free HfBr4's Br bonded to Hf; its sort is unchecked against measurements", "r²SCAN": -2.61, "HSE06": -2.63, "PBEsol": -2.61}, {"member": "dried amorphous SiO₂, with strained, exposed Si and 1.4 free OH per nm²", "note": "3d5/2 of Br in HfBr4, bonded to Hf; counted from free HfBr4's Br bonded to Hf; its sort is unchecked against measurements", "r²SCAN": -1.06, "HSE06": -1.06, "PBEsol": -1.07}], "agreement": {"margin": 0.1, "all methods": {"on_each_member's_sign": {"agree": 4, "disagree": 0}, "on_each_pair's_order": {"agree": 6, "disagree": 0}}, "HSE06 against r²SCAN": {"on_each_member's_sign": {"agree": 4, "disagree": 0}, "on_each_pair's_order": {"agree": 6, "disagree": 0}, "mean_difference": -0.01, "mean_absolute_difference_as_percent_of_the_mean_size": 0.5, "mean_absolute_difference_in_changes_between_members_as_percent_of_their_mean_size": 1.0}, "PBEsol against r²SCAN": {"on_each_member's_sign": {"agree": 4, "disagree": 0}, "on_each_pair's_order": {"agree": 6, "disagree": 0}, "mean_difference": 0.0, "mean_absolute_difference_as_percent_of_the_mean_size": 0.2, "mean_absolute_difference_in_changes_between_members_as_percent_of_their_mean_size": 1.0}}}, {"quantity": "shift from the substrate's own line, of a surface atom that the species has changed, in eV", "methods_and_checks": ["Plane-wave PAW DFT in VASP 6.6.1, as the difference of total energies with and without a core hole, corrected on a surface for the hole's periodic images. Each functional takes the same structure, which r²SCAN+rVV10 in our DFT code relaxed, mostly from a learned potential's proposal. Each element's binding energies are tied to one measured line, so the functionals' agreement on their size shows little, and it's their changes between members that test them. The runs have a frozen core, and on our test molecules r²SCAN's 2p shifts of Al, Si, P and S were on average 6 to 7% larger than all-electron PySCF's, by up to 0.6 eV, and some metals' were off by as large a share or more. A small shift whose initial- and final-state parts nearly cancel can be off by a larger one. A member with unlike atoms of an element gives the sort that its note names. Unless the quantity names an element, that atom can be of another element from one member to the next, as the one that binds comes first. Outside metals each face has its own zero, its vacuum level, so a change of binding energy between faces includes that of their potentials, and spectra wouldn't show it as it stands. Members can differ in their site and coverage, and their own records have the known errors."], "members": [{"member": "amorphous SiO₂ with 4.1 Si–CH₃ per nm²", "note": "1s of surface O bonded to 2 Si, and to Hf of the species; its sort is unchecked against measurements", "r²SCAN": 0.47, "HSE06": 0.52, "PBEsol": 0.45}, {"member": "amorphous SiO₂ with 4.1 OH per nm²", "note": "1s of surface O bonded to H and Si, and to Hf of the species; its sort is unchecked against measurements", "r²SCAN": 0.9, "HSE06": 0.95, "PBEsol": 0.81}, {"member": "amorphous SiO₂ with 2.1 OSiMe₃ and 2.1 OH per nm²", "note": "1s of surface O bonded to H and Si, and to Hf of the species; its sort is unchecked against measurements", "r²SCAN": 0.55, "HSE06": 0.58, "PBEsol": 0.48}, {"member": "dried amorphous SiO₂, with strained, exposed Si and 1.4 free OH per nm²", "note": "1s of surface O bonded to H and Si, and to Hf of the species; its sort is unchecked against measurements", "r²SCAN": 1.39, "HSE06": 1.4, "PBEsol": 1.28}], "agreement": {"margin": 0.1, "all methods": {"on_each_member's_sign": {"agree": 4, "disagree": 0}, "on_each_pair's_order": {"agree": 5, "disagree": 0, "too_close_to_tell": 1}}, "HSE06 against r²SCAN": {"on_each_member's_sign": {"agree": 4, "disagree": 0}, "on_each_pair's_order": {"agree": 5, "disagree": 0, "too_close_to_tell": 1}, "mean_difference": 0.035, "mean_absolute_difference_as_percent_of_the_mean_size": 4.2, "mean_absolute_difference_in_changes_between_members_as_percent_of_their_mean_size": 4.5}, "PBEsol against r²SCAN": {"on_each_member's_sign": {"agree": 4, "disagree": 0}, "on_each_pair's_order": {"agree": 5, "disagree": 0, "too_close_to_tell": 1}, "mean_difference": -0.0725, "mean_absolute_difference_as_percent_of_the_mean_size": 8.8, "mean_absolute_difference_in_changes_between_members_as_percent_of_their_mean_size": 9.3}}}]}